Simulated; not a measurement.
{"formula": "Lu2Ti4O11", "space_group": "C2/c", "property": "point defect", "of": {"defect": "interstitial Lu"}, "method": {"name": "r²SCAN supercell at one k-point, searched from several starting structures in PBEsol, relaxed in VASP, given its energies by single points in our DFT code, corrected for its size, and set against HSE06's band edges", "program": "VASP 6.6.1 for the supercells' structures, with our DFT code for their energies, our DFT code for the band edges and the permittivity, and pydefect 0.10.1 for the correction", "known_error": "This sort of defect wasn't checked systematically, but donors' levels deeper than 0.1 eV were 0.4 eV from measured ones on average, and anion vacancies' 0.6 eV; formation energies were 0.5 eV off for Schottky and Frenkel pairs, nearly all in halides, and a like calculation of neutral oxygen vacancies was 0.8 eV off. All those tests but the oxygen vacancies' had VASP's energies for the supercells, and not our DFT code's. The cells weren't relaxed again in our DFT code, which would usually change the energies only slightly. A capture's relaxation and emission peak are more sensitive to that."}, "notes": ["Charges from +3 to −1 were calculated, in a supercell of 102 atoms whose images lie 10.0 Å apart. There, at one mean-value k-point, away from Γ, VASP relaxed 17 defect structures with PBEsol, and then, with r²SCAN, the best at each charge that the defect held. A relaxation stops, often at its first step in the second functional, once it is predicted to gain under 4 meV more in the first or 8 meV in the second, and that gain is counted. One that runs out of steps may have up to 50 meV left. The size correction (after Kumagai and Oba) uses a static permittivity of 18 to 47 by axis.", "The remaining notes are on the crystal's structure and ground state.", "In a wide-gap oxide of Ti, V, Nb, Ta, Mo or W, the gap in r²SCAN is typically 0 to 15% below the measured edge of absorption, by our tests."], "caution": "Some of these results are doubtful; see the notes after them.", "values": {"host_band_gap_eV": 4.81, "stable_charges": [3, 2, 1], "further_charges_may_be_stable": true, "transition_levels": [{"charges": "+3/+2", "above_valence_band_eV": 3.75, "below_conduction_band_eV": 1.05}, {"charges": "+2/+1", "above_valence_band_eV": null, "below_conduction_band_eV": null}], "formation_energy_with_fermi_level_at_valence_band_top_eV": {"+3": -8.81, "+2": -5.05, "+1": null}, "formation_energy_with_fermi_level_in_mid_gap_eV": -1.6, "growth_for_these_energies": {"favours_the_defect": "most", "chemical_potentials_from_elements_at_0_K_eV": {"Lu": -4.23}, "in_equilibrium_with": ["solid TiO₂ from the Materials Project", "solid Lu₂Ti₂O₇ (structure by analogy)", "solid Lu₃Ti₄O₁₂ (structure by analogy)"]}, "opposite_growth": {"chemical_potentials_from_elements_at_0_K_eV": {"Lu": -8.26}, "in_equilibrium_with": ["O₂ gas at 1000 K and 1 bar", "solid TiO₂ from the Materials Project", "solid Lu₂Ti₂O₇ (structure by analogy)"], "adds_to_formation_energy_eV": 4.03}, "unpaired_electrons": {"+3": 0, "+2": 1}, "capture_of_a_carrier": {"charge_before": 2, "captures": "hole", "zero_phonon_line_eV": 3.75, "relaxation_energy_eV": 0.68, "mean_phonon_energy_meV": 76, "huang_rhys_factor": 9.0, "classical_barrier_to_nonradiative_capture_eV": 3.44, "emission_peak_if_radiative_eV": 3.07, "emission_width_at_300_K_eV": 0.57}}, "structure": {"cell": {"a": 13.235, "b": 4.991, "c": 12.79, "beta": 111.08}, "sites": [["Lu", "8f", 0.1883, -0.0021, 0.1156], ["Ti", "8f", 0.0319, 0.4815, 0.4031], ["Ti", "8f", 0.1118, 0.0161, 0.8236], ["O", "4e", 0, 0.6819, 0.25], ["O", "8f", 0.0427, 0.1607, 0.1681], ["O", "8f", 0.0763, 0.3504, 0.5551], ["O", "8f", 0.1275, 0.2024, 0.9545], ["O", "8f", 0.1641, 0.3103, 0.39], ["O", "8f", 0.2202, 0.1539, 0.7885]], "relaxed_in": "r²SCAN", "starting_structure": "a guess, made by putting other elements into another crystal's structure, and relaxing or resizing it with learned potentials"}, "ground_state": {"method": "r²SCAN", "program": "our DFT code", "energy_above_hull_meV_per_atom": 5, "magnetic_order": "none"}, "notes_on_the_results": {"notes": ["Aligned by the mean electrostatic potential, HSE06's valence-band top lies 0.70 eV below r²SCAN's, and its conduction-band bottom 0.59 eV above r²SCAN's, whose gap is 3.51 eV with the supercell's settings. Unless it is said below, a deep level stays put while those edges move, so its depth changes by that edge's shift.", "The formation energies and levels are from single points in our DFT code with r²SCAN, at the same k-point, on the structures that VASP relaxed: the perfect cell's and the defect's at charges of +3, +2, +1, 0 and −1, and also as the trapped electron distorts it. The elements' energies are our DFT code's too, as the chemical potentials are. The structures, the spins, the orbitals that decide which states count, the band masses and the relaxation that follows a capture are VASP's. So are r²SCAN's own gap and band edges above, and the energy by which the perfect crystal traps a carrier, which therefore compares only roughly with the energies here.", "The level (+2/+1) isn't given: a further electron may well be held like the one before it, but this method can't show how deeply. Whatever that state's energy, the charges +2 and 0 cross 4.66 eV above the valence-band top and 0.15 eV below the conduction-band bottom.", "At a charge of +3, it has 6 O at 2.09 to 2.37 Å, and one Ti atom has moved 2.2 Å away from it. At a charge of +2, with one unpaired electron and 69% of the atoms' spin on two Ti, it has 6 O at 2.08 to 2.37 Å, and one Ti atom has moved 2.4 Å away from it. At a charge of 0, with three unpaired electrons and 73% of the atoms' spin on four Ti, it has 6 O at 2.09 to 2.27 Å.", "These energies put the crystal 5 meV per atom above its competing phases of other formulas, which is within the functional's error, so it is taken as level with them, which narrows the chemical potentials' range or fixes them. From its element at 0 K, whatever else that would form, it costs 4.23 eV less.", "At a charge of +2 the defect can capture a hole from the valence-band top, which frees 3.75 eV. The atoms then move, by 1.9 amu^½ Å in mass-weighted distance, and give 0.68 eV to phonons, so the emission peaks at 3.07 eV. Of that relaxation, 0.18 eV is the correction for the cell's size, mostly for the ions' polarisation beyond it. The motion and its forces are only those within the cell. By the forces that set off that motion, the phonons' mean energy is 76 meV, and so the Huang–Rhys factor is 9.0. That makes the band 0.54 eV wide at half its height in the cold, and 0.57 eV at 300 K. The two states' parabolas cross 3.4 eV up, which is the classical barrier to capture without light. Any error in HSE06's gap passes into these energies. Stiff modes rule the phonons' mean energy, so the Huang–Rhys factor is a lower bound. The hole is taken from its band's edge, though by this method it first traps itself in this crystal, by 0.67 eV, which would lower the zero-phonon line by as much. In our tests in GaN, this method's emission peaks were 0.15 to 0.9 eV too low.", "These further numbers aren't settled. A state at a charge of −1 isn't counted, since a carrier is too loosely held for this method to be trusted on its energy. If it is counted, then by r²SCAN's own states, at +3, +2, +1, 0 and −1, (+2/−1) lies 0.15 eV below the conduction-band bottom, and (+2/+1) lies 0.46 eV inside the conduction band. A carrier in a wide orbital is counted from its band edge there, and moves with it from r²SCAN to HSE06. The energy of so spread an electron depends on the cell. At its one k-point, the perfect crystal's lowest empty level lies 0.07 eV above the conduction-band bottom.", "Whether a charge more negative than +1 is stable isn't known, since that turns on an energy that this method can't give.", "These numbers aren't settled, and are only for information. With the Fermi level at the valence-band top, the formation energy came out at −0.40 eV or less at a charge of +1 and 4.27 eV at 0. A bound isn't a run's energy, but that of the next charge with a weakly bound carrier added.", "O₂ is taken as no richer than at 1000 K and 1 bar, and all else is at 0 K. With the Fermi level less than 2.94 eV above the valence-band top its energy is below zero, so it would form until it had pushed the Fermi level back.", "Each charge's spin was chosen at a k-point that splits degenerate levels, and in PBEsol unless another came close there, so a higher one may be the true one. Only its likeliest places were calculated, so a lower one may have been missed. At a charge of +3 and +2 it has pushed one Ti so far that it may have taken that atom's site, and left that atom as the interstitial. The two may then cost less apart. Only the nearest neighbours are listed, so longer bonds may be left out. In such a compound of Ti, HSE06's gap may be too wide as well as too narrow, and the levels' depths err with it. The edges' error also passes into the formation energies of charged states, and of those with a shallow or localised carrier."]}, "run_times": {"this_property": ["Our DFT code, r²SCAN single point (34 atoms, 30 k-points): 36 s on 4 vCPUs (Intel Xeon).", "Our DFT code, HSE06 single point with band energies (34 atoms, 25 k-points, bands at 5 k-points): 3.6 min on 16 vCPUs (AMD EPYC).", "Our DFT code, r²SCAN single point with band energies (34 atoms, 54 k-points, bands at 4 k-points): 7 s on 16 vCPUs (AMD EPYC).", "Our DFT code, r²SCAN DFPT Γ-point phonons, permittivity and Born charges with their ground state (34 atoms, 30 k-points, further k-points of its own for the field's response): 2.1 min on 16 vCPUs (AMD EPYC).", "pydefect, finite-size charge corrections, 29 runs: 2 to 7 s each on 4 vCPUs, summing to 87 s.", "Our DFT code, r²SCAN single point, 7 runs (1 k-point): from 39 s (103 atoms, charged cell) to 1.7 min (103 atoms, spin-polarised) on 4 vCPUs (Intel Xeon), summing to 7.7 min.", "Our DFT code, r²SCAN single point with band energies (34 atoms, 54 k-points, bands at 13 k-points): 84 s on 4 vCPUs (Intel Xeon).", "Its runs, timed or not, include those on the perfect crystal, and any on an element, but not those behind its hull of competing phases."]}}